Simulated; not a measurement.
{"formula": "Sr2MgIn3Al4", "space_group": "P-4m2", "property": "electric field gradients and quadrupole couplings", "method": {"name": "r²SCAN", "program": "dft", "known_error": "In our tests on 74 crystals, 83 quadrupole couplings of various elements lay typically 10% from the measured ones, and within 25% four times in five, though small ones can be far off."}, "notes": ["The gradients are for atoms at rest. Vzz is the tensor's principal value of largest size. A coupling is the size of eQVzz/h, for the isotope's tabulated quadrupole moment Q (Stone, IAEA, INDC(NDS)-0833, 2021). A site's number counts its element's sites in the structure's order.", "Spin–orbit coupling is left out, which can move the gradients at and beside In. In our tests it moved some heavy elements' by next to nothing, and Bi's in Bi₂Se₃ by over half."], "caution": "Some of these results are doubtful; see the notes after them.", "values": {"sites": {"Sr": {"Vzz_1e21_V_per_m2": 2.04, "asymmetry": 0.85, "isotope": "87Sr", "quadrupole_coupling_size_MHz": 15.0, "highest_NQR_line_MHz": 2.35}, "Mg": {"Vzz_1e21_V_per_m2": -1.34, "asymmetry": 0.0, "isotope": "25Mg", "quadrupole_coupling_size_MHz": 6.44, "highest_NQR_line_MHz": 1.93}, "In1": {"Vzz_1e21_V_per_m2": -2.77, "asymmetry": 0.0, "isotope": "115In", "quadrupole_coupling_size_MHz": 51.8, "highest_NQR_line_MHz": 8.63}, "In2": {"Vzz_1e21_V_per_m2": -3.11, "asymmetry": 0.03, "isotope": "115In", "quadrupole_coupling_size_MHz": 58.1, "highest_NQR_line_MHz": 9.67}, "Al1": {"Vzz_1e21_V_per_m2": -1.58, "asymmetry": 0.0, "Vzz_axis": "along c", "isotope": "27Al", "quadrupole_coupling_size_MHz": 5.59, "highest_NQR_line_MHz": 1.68}, "Al2": {"Vzz_1e21_V_per_m2": -1.87, "asymmetry": 0.0, "Vzz_axis": "along c", "isotope": "27Al", "quadrupole_coupling_size_MHz": 6.63, "highest_NQR_line_MHz": 1.99}, "Al3": {"Vzz_1e21_V_per_m2": 0.85, "asymmetry": 0.45, "Vzz_axis": "at right angles to c", "isotope": "27Al", "quadrupole_coupling_size_MHz": 3.03, "highest_NQR_line_MHz": 0.877}}}, "structure": {"cell": {"a": 4.596, "c": 11.861}, "sites": [["Sr", "2g", 0, 0.5, 0.2538], ["Mg", "1a", 0, 0, 0], ["In", "1b", 0.5, 0.5, 0], ["In", "2g", 0, 0.5, 0.6349], ["Al", "1c", 0.5, 0.5, 0.5], ["Al", "1d", 0, 0, 0.5], ["Al", "2g", 0, 0.5, 0.8617]], "relaxed_in": "r²SCAN", "starting_structure": "a calculated one from the Alexandria database"}, "ground_state": {"method": "r²SCAN", "program": "dft", "energy_above_hull_meV_per_atom": 53, "magnetic_order": "none"}, "notes_on_the_results": {"notes": ["By Löwdin's projections, Al1's p orbital along the axis of Vzz holds 0.76 electrons, and the two across it 0.63 each on average; Al2's p orbital along the axis of Vzz holds 0.76 electrons, and the two across it 0.62 each on average; Al3's p orbital along the axis of Vzz holds 0.75 electrons, and the two across it 0.90 each on average. These counts move charge from anions to cations, so they compare only between sites with like neighbours, and to about 0.03 electron. In our tests an imbalance of under 0.2 electron followed the gradient poorly.", "At Sr, Mg, In1 and In2, a coarser mesh of k-points may change the gradient by up to a quarter, or by 0.04 × 10²¹ V/m² where it is small.", "Where the asymmetry is near 1, Vzz's sign and axis say little."]}, "run_times": {"this_property": ["r²SCAN single point with electric field gradients, 2 runs (10 atoms): 10 s (768 k-points) and 16 s (1,620 k-points) on 16 vCPUs (AMD EPYC).", "r²SCAN single point (10 atoms, 384 k-points): 25 s on 4 vCPUs (AMD EPYC).", "Together these used 8.6 vCPU-minutes."]}}